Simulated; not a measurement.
{"formula": "Ag2RuF8", "space_group": "C2/m", "property": "magnetic moments under pressure", "method": {"name": "r²SCAN, from cells of slightly less and more volume with the shape and atoms relaxed, at 0 K", "program": "dft", "known_error": "In our tests of r²SCAN on three strongly magnetic metals, the net moment's fall with pressure was within 12% of the measured one in two of them, but three times too small in YFe₂, and in 29 crystals whose d ln m/d ln V was 1 or more, another meta-GGA found no magnetic order in half, and typically differed by a factor of two in the rest."}, "notes": ["The remaining notes are on the crystal's structure and ground state.", "Without a U, r²SCAN can turn an insulating oxide or halide with moments into a metal.", "r²SCAN can give a metal moments that are too large, or that the real one lacks, and can choose the wrong order."], "caution": "Some of these results are doubtful; see the notes after them.", "structure": {"cell": {"a": 9.942, "b": 7.578, "c": 4.384, "beta": 91.17}, "sites": [["Ag", "4i", 0.3758, 0, 0.2441], ["Ru", "2a", 0, 0, 0], ["F", "4i", 0.1488, 0, 0.271], ["F", "4i", 0.395, 0, 0.7448], ["F", "8j", 0.0859, 0.1765, 0.7785]], "relaxed_in": "r²SCAN", "starting_structure": "a calculated one from the Alexandria database"}, "values": {"log_moment_slope_with_log_volume": 0.2, "hydrostatic_bulk_modulus_GPa": 32.2}, "ground_state": {"method": "r²SCAN", "program": "dft", "energy_above_hull_meV_per_atom": 42, "magnetic_order": "antiferromagnetic", "kind_of_order_is_decided_in_this_method": false}, "notes_on_the_results": {"notes": ["With 2% less and more volume (steps of 0.02 in ln V), and the shape and atoms relaxed, in the same magnetic order, the pressure changes by +0.66 and −0.63 GPa, which is a bulk modulus of 32.2 GPa. Each 1% of volume changes a by 0.50%, b by 0.38% and c by 0.13%, and the angles too.", "The integral of the spin density's size, which is 0.36 μB per atom, changes by −0.41% when squeezed and by +0.39% when stretched, so d ln m/d ln V is 0.20.", "Its elastic constants give a hydrostatic bulk modulus of 30.0 GPa instead, so the modulus and any slopes are rough.", "The remaining notes are on the crystal's structure and ground state.", "The magnetic order is undecided, since the lowest states are too close to rank with confidence.", "The ground state leaves out spin–orbit coupling, which is strong on Ru, and can change or remove the moments, and with them the order and any gap."]}, "run_times": {"this_property": ["r²SCAN relaxation in a fixed cell, 9 runs (22 atoms, 270 k-points, spin-polarised): from 38 s (2 steps) to 57 s (5 steps) on 16 vCPUs (AMD EPYC), summing to 7.4 min."]}}